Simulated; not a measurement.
{"formula": "Ag5Br5Cl2", "space_group": "P-1", "property": "electric field gradients and quadrupole couplings", "method": {"name": "r²SCAN+rVV10", "program": "dft", "known_error": "In our tests on 74 crystals, none a known magnet or with a U, 83 quadrupole couplings lay typically 10% from the measured ones, but small ones can be far off, and in four salts with nearly degenerate d orbitals Fe's Mössbauer splittings were mostly 1.6 to 3 times too large."}, "notes": ["The gradients are for atoms at rest. Vzz is the tensor's principal value of largest size. A coupling is the size of eQVzz/h, for the isotope's tabulated quadrupole moment Q (Stone, IAEA, INDC(NDS)-0833, 2021). A site's number counts its element's sites in the structure's order.", "The gradients are those of the magnetic state, whose order, uneven filling of the orbitals or slight distortion can give a site a gradient or an asymmetry that the structure's symmetry forbids. Where it makes a site's atoms differ, the largest is given. An NQR line leaves out the hyperfine field of that order, which would split it.", "The remaining notes are on the crystal's structure and ground state.", "Without a U, r²SCAN+rVV10 can turn an insulating oxide or halide with moments into a metal.", "r²SCAN+rVV10 can give a metal moments that are too large, or that the real one lacks, and can choose the wrong order."], "caution": "The crystal's structure or ground state is in some doubt; see the notes after the results.", "values": {"sites": {"Ag1": {"Vzz_1e21_V_per_m2": 3.04, "asymmetry": 0.4}, "Ag2": {"Vzz_1e21_V_per_m2": 4.54, "asymmetry": 0.33}, "Ag3": {"Vzz_1e21_V_per_m2": -5.24, "asymmetry": 0.21}, "Br1": {"Vzz_1e21_V_per_m2": -21.9, "asymmetry": 0.6, "isotope": "79Br", "quadrupole_coupling_size_MHz": 163, "highest_NQR_line_MHz": 86.4}, "Br2": {"Vzz_1e21_V_per_m2": -22.7, "asymmetry": 0.17, "isotope": "79Br", "quadrupole_coupling_size_MHz": 169, "highest_NQR_line_MHz": 84.9}, "Br3": {"Vzz_1e21_V_per_m2": -33.3, "asymmetry": 0.18, "isotope": "79Br", "quadrupole_coupling_size_MHz": 249, "highest_NQR_line_MHz": 125}, "Cl": {"Vzz_1e21_V_per_m2": -4.43, "asymmetry": 0.47, "Vzz_axis": "at 69° to its shortest bond (to Ag)", "isotope": "35Cl", "quadrupole_coupling_size_MHz": 8.75, "highest_NQR_line_MHz": 4.53}}}, "structure": {"cell": {"a": 3.827, "b": 6.75, "c": 12.22, "alpha": 78.82, "beta": 88.1, "gamma": 71.23}, "sites": [["Ag", "1a", 0, 0, 0], ["Ag", "2i", 0.0321, 0.4003, 0.254], ["Ag", "2i", 0.3619, 0.7983, 0.4138], ["Br", "1g", 0, 0.5, 0.5], ["Br", "2i", 0.2898, 0.898, 0.6453], ["Br", "2i", 0.3441, 0.2309, 0.065], ["Cl", "2i", 0.6235, 0.3272, 0.7825]], "relaxed_in": "r²SCAN+rVV10", "starting_structure": "a calculated one from the Alexandria database"}, "ground_state": {"method": "r²SCAN+rVV10", "program": "dft", "energy_above_hull_meV_per_atom": 25, "magnetic_order": "ferromagnetic", "kind_of_order_is_decided_in_this_method": false}, "notes_on_the_results": {"notes": ["By Löwdin's projections, Cl's p orbital along the axis of Vzz holds 1.90 electrons, and the two across it 1.84 each on average. These counts move charge from anions to cations, so they compare only between sites with like neighbours, and to about 0.03 electron. In our tests an imbalance of under 0.2 electron followed the gradient poorly.", "At Ag1, Ag2, Ag3, Br1, Br2 and Br3, a coarser mesh of k-points may change the gradient by up to a quarter, or by 0.04 × 10²¹ V/m² where it is small.", "The remaining notes are on the crystal's structure and ground state.", "The crystal's relaxation moved far from the starting structure.", "The magnetic order is undecided, since the lowest states are too close to rank with confidence."]}, "run_times": {"this_property": ["r²SCAN+rVV10 single point with electric field gradients, 2 runs (12 atoms, spin-polarised): 2.0 min (352 k-points) and 2.2 min (756 k-points) on 16 vCPUs.", "r²SCAN+rVV10 single point (12 atoms, 384 k-points, spin-polarised): 3.1 min on 16 vCPUs (Intel Xeon).", "Together these used 2.0 vCPU-hours."]}}